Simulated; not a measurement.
{"formula": "Zr2MnCu", "space_group": "P4/mmm", "property": "relaxed structure and formation energy", "method": {"name": "r²SCAN", "program": "dft", "known_error": "On magnetic metals in our tests, it missed measured formation enthalpies by 0.08 eV per atom and volumes by 2% on average. Its competing phases and elements may have used any of our builds. Put on one zero, their energies agreed within 0.13 meV per atom in nine of ten, but about one magnetic run in fifty ended in another state."}, "notes": ["A learned potential took the relaxation's first steps, and DFT finished it. No distortion of lower symmetry was looked for, except any that an order of spins or orbitals brings, so the crystal may be unstable against one.", "The hull is built from a list of measured and predicted phases of these elements, in the same method. Most of those were relaxed by a learned potential and then loosely by DFT, which in a few left the potential's cell as it was.", "In our tests the cohesive energies of 22 transition metals missed by 0.4 eV per atom on average, and a compound carries its elements' errors in proportion.", "The states at the Fermi level are averaged over about 0.1 eV.", "The formation energy is relative to ω-Zr (lower in r²SCAN than its usual form), antiferromagnetic δ-Mn (lower in r²SCAN than its usual form) and fcc Cu.", "r²SCAN can give a metal moments that are too large, or that the real one lacks, and can choose the wrong order."], "values": {"formation_energy_eV_per_atom": -0.084, "energy_above_hull_meV_per_atom": 69, "cohesive_energy_eV_per_atom": 4.71, "band_gap_eV": 0.0, "states_at_fermi_level_per_eV_per_atom": 0.71, "unenhanced_sommerfeld_coefficient_mJ_per_K2_per_mol_of_atoms": 1.68, "density_g_per_cm3": 6.89, "volume_Å3_per_atom": 18.13, "magnetic_order": "ferromagnetic", "kind_of_order_is_decided_in_this_method": true, "net_moment_μB_per_formula_unit": 1.97, "dimensions_of_bonding": 3, "is_polar": false, "nearest_neighbours_Å": {"Zr–Cu": 2.83, "Zr–Mn": 2.91}, "neighbours": {"Zr": "4 Cu at 2.83 Å, 4 Mn at 2.91 Å and 6 Zr (4 at 3.22, 1 at 3.38 and 1 at 3.63 Å)", "Mn": "8 Zr at 2.91 Å and 4 Mn at 3.22 Å", "Cu": "8 Zr at 2.83 Å and 4 Cu at 3.22 Å"}, "shortest_distances_of_other_pairs_Å": {"Mn–Cu": 3.51}, "lowest_mixture_of_other_formulas": [{"formula": "Zr2Cu", "space_group": "I4/mmm", "share_of_atoms": 0.462, "formation_energy_eV_per_atom": -0.128, "structure_is_from": "the Materials Project"}, {"formula": "ZrMn2", "space_group": "P6_3/mmc", "share_of_atoms": 0.375, "formation_energy_eV_per_atom": -0.171, "structure_is_from": "the Materials Project"}, {"formula": "Zr7Cu10", "space_group": "Cmce", "share_of_atoms": 0.164, "formation_energy_eV_per_atom": -0.183, "structure_is_from": "the Materials Project"}], "energy_above_that_mixture_meV_per_atom": 69}, "structure": {"cell": {"a": 3.216, "c": 7.01}, "sites": [["Zr", "2g", 0, 0, 0.2586], ["Mn", "1c", 0.5, 0.5, 0], ["Cu", "1d", 0.5, 0.5, 0.5]], "relaxed_in": "r²SCAN", "before_relaxation": {"source": "a calculated one from the Alexandria database", "space_group": "P4/mmm", "cell": {"a": 3.233, "c": 6.493}, "sites": [["Zr", "2g", 0, 0, 0.2376], ["Mn", "1c", 0.5, 0.5, 0], ["Cu", "1d", 0.5, 0.5, 0.5]]}}, "notes_on_the_results": {"notes": ["Another structure of this formula, one built by analogy with a form of Zr₂TcCu, in space group Fm-3m, lies 72 meV per atom above the crystal."]}, "run_times": {"relaxation_and_ground_state": ["The learned potential PET-OMat, first guess at the structure, which DFT may not use (4 atoms): 9 s on 4 vCPUs (AMD EPYC).", "r²SCAN single point, 4 runs (4 atoms, spin-polarised): from 8 s (128 k-points) to 12 s (432 k-points, light settings) on 4 vCPUs (AMD EPYC), summing to 37 s.", "r²SCAN relaxation, 2 runs (4 atoms, 512 k-points, spin-polarised): 8 s (2 steps) and 22 s (8 steps) on 4 vCPUs (AMD EPYC).", "r²SCAN relaxation, 5 runs (spin-polarised): from 13 s (4 atoms, 2,890 k-points, 6 steps) to 23 s (4 atoms, 3,600 k-points, 5 steps) on 16 vCPUs (AMD EPYC), summing to 83 s.", "r²SCAN single point, 12 runs (spin-polarised, light settings): from 5 s (4 atoms, 486 k-points) to 27 s (8 atoms, 256 k-points) on 4 vCPUs, summing to 2.3 min.", "r²SCAN single point, 3 runs (spin-polarised): from 9 s (16 atoms, 108 k-points, light settings) to 48 s (16 atoms, 900 k-points) on 16 vCPUs (AMD EPYC), summing to 78 s.", "r²SCAN single point with band energies (4 atoms, 3,600 k-points, bands at 270 k-points, spin-polarised): 8 s on 16 vCPUs (AMD EPYC).", "Together these used 59 vCPU-minutes."]}}